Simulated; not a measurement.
{"formula": "CsLiNbF6", "space_group": "P312", "property": "refractive index and optical absorption", "method": {"name": "r²SCAN by independent particles, moved to HSE06's gap, without excitons, local fields, phonons or spin–orbit coupling", "program": "dft", "known_error": "We have no test on magnets, and in our tests on 54 other crystals with direct gaps over 1.2 eV, it missed the refractive index measured below the gap by 3% on average."}, "notes": ["The onsets share the error of HSE06's gap. In our one test on a magnet of a 4d or 5d metal HSE06's gap was about 2 eV wider than the measured one, and in 44 magnetic insulators of 3d metals it missed by 0.7 eV on average.", "Coordinates of k are in the reciprocal axes of the conventional cell.", "The remaining notes are on the crystal's structure and ground state.", "r²SCAN can choose the wrong magnetic order, or give one to a crystal that really has none."], "caution": "Some of these results are doubtful; see the notes after them.", "structure": {"cell": {"a": 5.44, "c": 6.45}, "sites": [["Cs", "1a", 0, 0, 0], ["Li", "1d", "1/3", "2/3", 0.5], ["Nb", "1f", "2/3", "1/3", 0.5], ["F", "6l", 0.3866, 0.0053, 0.6672]], "relaxed_in": "r²SCAN", "starting_structure": "a calculated one from the Alexandria database"}, "values": {"refractive_index_at_long_wavelengths": 1.45, "electronic_permittivity": 2.11, "refractive_index_at_589_nm": 1.46, "birefringence_at_long_wavelengths": 0.002, "birefringence_at_589_nm": 0.002, "abbe_number": null, "onset_of_direct_absorption_at_1_per_μm_eV": 7.93, "onset_above_band_gap_eV": 5.49, "onset_of_direct_absorption_at_10_per_μm_eV": 8.35, "direct_absorption_at_589_nm_per_μm": 0, "efficiency_of_an_ideal_solar_cell_0.5_μm_thick_by_direct_absorption_percent": 0.7}, "ground_state": {"method": "r²SCAN", "program": "dft", "energy_above_hull_meV_per_atom": 46, "magnetic_order": "ferromagnetic", "kind_of_order_is_decided_in_this_method": false}, "notes_on_the_results": {"notes": ["Every transition is moved up by 1.55 eV, which makes the least direct gap 2.45 eV, as in HSE06. That is also its band gap, to within 0.02 eV.", "The transition across r²SCAN's least direct gap, at a point near k = (0.67, −0.33, 0.47), is forbidden or nearly so: its Kane energy 2|p|²/m is under 0.01 eV. No transition at that point up to 3.0 eV higher has a mean Kane energy of 1 eV.", "Direct absorption that is under 1 per μm, but can still matter in a thick piece, begins at the least direct gap of 2.45 eV.", "Some polarisation reaches 1 per μm at 6.04 eV, but from 6.24 to 7.63 eV none does, and only at 7.93 eV do they all. By axis, it is first reached at 7.93 eV across c and 6.04 eV along c. In between, the strongest absorption falls back to 0.04 per μm, at 6.30 eV.", "Up to 9 eV, the mean ε₂, smoothed by 0.1 eV, has a peak of 2.2 at 8.5 eV.", "The mean index doesn't rise from 656 nm to 486, where it is 1.46 and 1.46, so it has no Abbe number.", "Sunlight (AM1.5G) offers 7.0 mA/cm² above the band gap of 2.44 eV, of which a film 500 nm thick on a mirror, with no reflection at its front, absorbs 0.4. With only the radiative loss of a perfect absorber with that gap, a film's efficiency would be 0.7%. That is as uncertain as the absorption near the edge.", "The shift exceeds the gap that it corrects, so the strength of the absorption near the edge is uncertain. Where that absorption is strong, the index is uncertain too, even at long wavelengths. In a magnet one shift for all transitions is crude, and those within an ion's own shell, which colour many such crystals, are missing.", "A weaker band lies below the main absorption, and the onset at 1 per μm may be either's.", "The remaining notes are on the crystal's structure and ground state.", "The magnetic order is undecided, since the lowest states are too close to rank with confidence.", "Without a U, the gap in r²SCAN of a compound with moments on an open d shell can be several times too narrow."]}, "run_times": {"this_property": ["HSE06 single point with band energies (9 atoms, 4×4×4 k-mesh, bands at 3 k-points, spin-polarised): 39 s on 16 vCPUs (Intel Xeon).", "r²SCAN single point with independent-particle optics (9 atoms, 294 k-points, 73 bands, k·p interpolation between the k-points, spin-polarised): 88 s on 4 vCPUs (Intel Xeon).", "r²SCAN single point with independent-particle optics (9 atoms, 294 k-points, 1 k-point for the optics, 18 empty bands, spin-polarised): 67 s on 4 vCPUs (Intel Xeon).", "Together these used 21 vCPU-minutes."]}}